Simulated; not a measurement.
{"formula": "LaBO3", "space_group": "Cmcm", "property": "relaxed structure and formation energy", "method": {"name": "r²SCAN", "program": "dft", "known_error": "On oxides and halides in our tests, it missed measured formation enthalpies by 0.07 eV per atom and volumes by 1% on average. Its competing phases and elements may have used any of our builds. Put on one zero, their energies agreed within 0.13 meV per atom in nine of ten, but about one magnetic run in fifty ended in another state."}, "notes": ["A learned potential took the relaxation's first steps, and DFT finished it. No distortion of lower symmetry was looked for, except any that an order of spins or orbitals brings, so the crystal may be unstable against one.", "The hull is built from a list of measured and predicted phases of these elements, in the same method. Most of those were relaxed by a learned potential and then loosely by DFT, which in a few left the potential's cell as it was.", "A label such as La1 counts that element's sites, in the structure's order.", "The formation energy is relative to double hcp La, α-rhombohedral B and O₂ molecules.", "The gap in r²SCAN is typically 20 to 30% too narrow, by our tests."], "values": {"formation_energy_eV_per_atom": -3.316, "energy_above_hull_meV_per_atom": 27, "cohesive_energy_eV_per_atom": 7.04, "band_gap_eV": 5.2, "gap_is_direct": false, "least_direct_gap_eV": 5.23, "density_g_per_cm3": 5.2, "volume_Å3_per_atom": 12.62, "magnetic_order": "none", "dimensions_of_bonding": 3, "is_polar": false, "nearest_neighbours_Å": {"B–O": 1.45, "La–O": 2.44}, "neighbours": {"La1 and La2": "8 O at 2.44 to 2.60 Å", "B1 and B2": "4 O at 1.45 to 1.52 Å", "O1 and O3": "2 B at 1.51 to 1.52 Å (132° apart) and 2 La at 2.46 to 2.47 Å", "O2 and O4": "1 B at 1.45 Å and 3 La at 2.44 to 2.60 Å"}, "shortest_distances_of_other_pairs_Å": {"La–La": 3.93}, "lowest_mixture_of_other_formulas": [{"formula": "La4B6O15", "space_group": "C2/c", "share_of_atoms": 0.726, "formation_energy_eV_per_atom": -3.177, "structure_is_from": "the Materials Project"}, {"formula": "La26O27(BO3)8", "space_group": "P1", "share_of_atoms": 0.274, "formation_energy_eV_per_atom": -3.533, "structure_is_from": "the Materials Project"}], "energy_above_that_mixture_meV_per_atom": -42}, "measured": ["Measured on LaBO3 (high-temperature monoclinic, P21/m): density 5.12 g/cm³ (X-ray density).", "Measured on LaBO3 (high-temperature monoclinic, P21/m): density 5.06 g/cm³ (directly measured density).", "Measured on LaBO3 (Pnma): volume 12.39 Å³/atom (296 K, diffraction).", "Measured on LaBO3 (Pnma): volume 12.52 Å³/atom (diffraction)."], "structure": {"cell": {"a": 11.957, "b": 6.905, "c": 9.17}, "sites": [["La", "4a", 0, 0, 0], ["La", "8e", 0.3287, 0, 0], ["B", "4c", 0, 0.4323, 0.25], ["B", "8g", 0.1155, 0.7805, 0.25], ["O", "4c", 0, 0.869, 0.25], ["O", "8f", 0, 0.3244, 0.114], ["O", "8g", 0.1028, 0.5628, 0.25], ["O", "16h", 0.1702, 0.1637, 0.6147]], "relaxed_in": "r²SCAN", "before_relaxation": {"source": "a calculated one from the Alexandria database", "space_group": "Cmcm", "cell": {"a": 12, "b": 6.926, "c": 9.216}, "sites": [["La", "4a", 0, 0, 0], ["La", "8e", 0.3284, 0, 0], ["B", "4c", 0, 0.432, 0.25], ["B", "8g", 0.1157, 0.7808, 0.25], ["O", "4c", 0, 0.8705, 0.25], ["O", "8f", 0, 0.3239, 0.1136], ["O", "8g", 0.1034, 0.5622, 0.25], ["O", "16h", 0.1704, 0.1634, 0.614]]}}, "notes_on_the_results": {"notes": ["Through its 8 O, each La shares edges with 6 La and 4 B, and corners with 2 La and 2 B. Through its 4 O, each B shares edges with 4 La, and corners with 2 La and 2 B (B–O–B 132°).", "The crystal lies 27 meV per atom above another structure of this formula, a measured one (COD 2208746) in space group Pnma. That structure has a formation energy of −3.343 eV per atom and 12.4 Å³ per atom, and is listed with 20 atoms in its primitive cell. On its own mesh of k-points, that structure's gap is 5.3 eV in r²SCAN.", "No moments survive from a start with parallel spins.", "The band gap is indirect, from the zone-boundary point k = (1, 0, 0) to a point near k = (0, 0.65, 0). The least direct gap lies at a point near k = (0.89, 0, 0). Here k is in the reciprocal axes of the conventional cell."]}, "run_times": {"relaxation_and_ground_state": ["The learned potential PET-MAD, first guess at the structure, which DFT may not use (30 atoms): 16 s on 4 vCPUs (AMD EPYC).", "r²SCAN single point, 2 runs (30 atoms): 9 s (36 k-points, spin-polarised) and 10 s (96 k-points) on 16 vCPUs (AMD EPYC).", "r²SCAN relaxation (30 atoms, 36 k-points, 5 steps): 13 s on 16 vCPUs (AMD EPYC).", "r²SCAN single point with band energies (30 atoms, 36 k-points, bands at 45 k-points): 11 s on 16 vCPUs (AMD EPYC).", "r²SCAN single point with band energies, 2 runs (30 atoms, 36 k-points): 16 s (bands at 8 k-points) and 21 s (bands at 11 k-points) on 4 vCPUs (AMD EPYC).", "Together these used 15 vCPU-minutes."]}}